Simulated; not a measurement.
{"formula": "Sr6IrAg", "space_group": "P-31c", "property": "relaxed structure and formation energy", "method": {"name": "r²SCAN", "program": "our DFT code", "known_error": "On alloys and other crystals with few anions or none in our tests, it missed measured formation enthalpies by 0.05 eV per atom and volumes by 1.5% on average. Its competing phases and elements may have used any of our builds. Put on one zero, their energies agreed within 0.13 meV per atom in nine of ten, but about one magnetic run in fifty ended in another state."}, "notes": ["A learned potential took the relaxation's first steps, and DFT finished it. No distortion of lower symmetry was looked for, except any that an order of spins or orbitals brings, so the crystal may be unstable against one.", "The values with spin–orbit coupling rest on a further run, with no atom moved and the spins started along c. All the others leave it out. In our tests on six compounds, our DFT code and VASP differed by 0.01 eV per atom on average in the coupling's effect on the formation energy.", "The hull is built from a list of measured and predicted phases of these elements, in the same method. Most of those were relaxed by a learned potential and then loosely by DFT, which in a few left the potential's cell as it was.", "In our tests the cohesive energies of 22 transition metals missed by 0.4 eV per atom on average, and a compound carries its elements' errors in proportion.", "The states at the Fermi level are averaged over about 0.1 eV.", "The formation energy is relative to fcc Sr (ferromagnetic in r²SCAN, unlike the real metal; the moments lower that metal by about 8 meV per Sr atom), fcc Ir and fcc Ag.", "Our list of phases has no other structure of this formula, so none was compared."], "caution": "Some of these results are doubtful; see the notes after them.", "structure": {"cell": {"a": 7.503, "c": 14.56}, "sites": [["Sr", "12i", 0.0009, 0.3172, 0.6183], ["Ir", "2b", 0, 0, 0], ["Ag", "2c", "1/3", "2/3", 0.25]], "relaxed_in": "r²SCAN", "before_relaxation": {"source": "a calculated one from the Alexandria database", "space_group": "P-31c", "cell": {"a": 7.509, "c": 14.501}, "sites": [["Sr", "12i", 0.0055, 0.3209, 0.6187], ["Ir", "2b", 0, 0, 0], ["Ag", "2c", "1/3", "2/3", 0.25]]}}, "values": {"formation_energy_eV_per_atom": -0.17, "energy_above_hull_meV_per_atom": 31, "cohesive_energy_eV_per_atom": 2.77, "band_gap_eV": 0.0, "states_at_fermi_level_per_eV_per_atom": 0.66, "unenhanced_sommerfeld_coefficient_mJ_per_K2_per_mol_of_atoms": 1.55, "density_g_per_cm3": 3.86, "volume_Å3_per_atom": 44.37, "magnetic_order": "ferromagnetic", "kind_of_order_is_decided_in_this_method": false, "net_moment_μB_per_formula_unit": 0.27, "formation_energy_with_spin_orbit_eV_per_atom": -0.154, "band_gap_with_spin_orbit_eV": 0.0, "states_at_fermi_level_with_spin_orbit_per_eV_per_atom": 0.68, "dimensions_of_bonding": 3, "is_polar": false, "nearest_neighbours_Å": {"Sr–Ir": 2.94, "Sr–Ag": 3.21}, "neighbours": {"Sr": "1 Ir at 2.94 Å and 1 Ag at 3.21 Å (Ir–Sr–Ag 134°)", "Ir": "6 Sr at 2.94 Å [octahedron]", "Ag": "6 Sr at 3.21 Å [octahedron, angles 88 to 95°]"}, "lowest_mixture_of_other_formulas": [{"formula": "Sr6Ir", "space_group": "Pnma", "share_of_atoms": 0.7, "formation_energy_eV_per_atom": -0.158, "structure_is_from": "Alexandria"}, {"formula": "SrAg", "space_group": "Pnma", "share_of_atoms": 0.25, "formation_energy_eV_per_atom": -0.289, "structure_is_from": "the Materials Project"}, {"formula": "SrIr", "space_group": "P6_3/mmc", "share_of_atoms": 0.05, "formation_energy_eV_per_atom": -0.361, "structure_is_by_analogy": true}], "energy_above_that_mixture_meV_per_atom": 31}, "notes_on_the_results": {"notes": ["The magnetic order is undecided, since no order with opposed spins was tried. DFT often gives a metal weak moments that the real one lacks, so this one's may not be real."]}, "run_times": {"relaxation_and_ground_state": ["The learned potential PET-MAD, first guess at the structure, which DFT may not use (16 atoms): 14 s on 4 vCPUs (AMD EPYC).", "Our DFT code, r²SCAN single point, 2 runs (16 atoms): 23 s (75 k-points, light settings) and 91 s (18 k-points, spin-polarised) on 4 vCPUs (Intel Xeon).", "Our DFT code, r²SCAN single point, 2 runs (16 atoms, 75 k-points, spin-polarised, light settings): 33 to 36 s each on 16 vCPUs (Intel Xeon).", "Our DFT code, r²SCAN relaxation, 3 runs (16 atoms): from 32 s (196 k-points, 3 steps) to 2.2 min (75 k-points, spin-polarised, 5 steps) on 16 vCPUs, summing to 4.0 min.", "Our DFT code, r²SCAN single point with band energies (16 atoms, 196 k-points, bands at 68 k-points, spin-polarised): 3.0 min on 16 vCPUs (Intel Xeon).", "Our DFT code, r²SCAN single point with density of states (16 atoms, 32 k-points, 256-point k-mesh for the density of states, spin-polarised): 36 s on 16 vCPUs (AMD EPYC).", "Our DFT code, r²SCAN+SOC single point with density of states (16 atoms, 32 k-points, 256-point k-mesh for the density of states): 58 s on 16 vCPUs (AMD EPYC).", "Together these used 2.7 vCPU-hours."]}}